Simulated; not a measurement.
{"formula": "CaCu3Sn4O12", "space_group": "Im-3", "property": "Bader charges", "method": {"name": "r²SCAN, with Bader's analysis of the density", "program": "our DFT code", "known_error": "In our tests on over 100 crystals, our DFT code's and VASP's mean charges of an element differed by 0.01 e in the median, and by about 0.3 e at most, in perchlorates, where our DFT code's match a calculation with all the electrons."}, "notes": ["A Bader charge is not an oxidation state: in a salt it's usually smaller, and in an alloy it also counts how the atoms share the space.", "Our own script averages the atoms' charges, and gives any maximum of the density on a bond between two like atoms of a non-metal or metalloid to those atoms.", "The values leave out spin–orbit coupling.", "The remaining notes are on the crystal's structure and ground state.", "r²SCAN can choose the wrong magnetic order, or give one to a crystal that really has none."], "caution": "The crystal's structure or ground state is in some doubt; see the notes after the results.", "values": {"mean_charges_e": {"Ca": 1.62, "Cu": 1.19, "Sn": 2.6, "O": -1.3}, "mean_basin_volumes_Å3": {"Ca": 11.7, "Cu": 10.2, "Sn": 9.6, "O": 12.0}}, "structure": {"cell": {"a": 7.664}, "sites": [["Ca", "2a", 0, 0, 0], ["Cu", "6b", 0, 0.5, 0.5], ["Sn", "8c", 0.25, 0.25, 0.25], ["O", "24g", 0, 0.1708, 0.3075]], "relaxed_in": "r²SCAN", "starting_structure": "a calculated one from the Materials Project"}, "ground_state": {"method": "r²SCAN", "program": "our DFT code", "energy_above_hull_meV_per_atom": 34, "magnetic_order": "ferromagnetic"}, "notes_on_the_results": {"notes": ["The remaining notes are on the crystal's structure and ground state.", "Without a U, the gap in r²SCAN of a compound with moments on an open d shell can be several times too narrow."]}, "run_times": {"this_property": ["Our DFT code, r²SCAN single point with Bader charges (20 atoms, 6×6×6 k-mesh, spin-polarised): 16 s on 16 vCPUs (AMD EPYC)."]}}